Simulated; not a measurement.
{"conductor": "NiSi (MnP type)", "space_group": "Pnma", "boundary": "(101) twin boundary", "disorientation_deg": 85, "guest": "C in place of Si", "series": ["The resistance that guests add to the (101) twin boundary of NiSi (MnP type)", "The resistance that C adds to conductors' grain boundaries"], "method": "Landauer transmission at zero bias between two semi-infinite perfect crystals, from plane-wave PAW DFT in our DFT code, in r²SCAN, PBEsol and LAK (the meta-GGA of Lebeda, Aschebrock and Kümmel), all on one structure. The junction's potential comes from a slab of 212 atoms, with about 15 Å or more of each crystal, k-points that span 38 Å or more, a Gaussian smearing of 0.1 eV and no search for lower electronic states. Each crystal's potential comes from a bulk run of its own. The plane waves fade out smoothly around 480 eV in r²SCAN, 390 eV in PBEsol and 570 eV in LAK. The conductance per area, G, is averaged over the electrons' energies at 300 K, with the atoms at rest, and is summed over 530 inequivalent k-points in r²SCAN, which the program refined. With G₁ and G₂ the perfect crystals' ballistic conductances, the specific resistance is 1/G − (1/G₁ + 1/G₂)/2, a formula that takes the arriving electrons' directions to be randomised. 1 fΩ m² is 10⁻¹⁵ Ω m². Those sizes and methods are of the cell with 1.98 guests per nm². The clean boundary has the same cutoffs, in its own repeat.", "structure_found_by": "The clean boundary is flat, ordered and at 0 K. 978 trials on interatomic potentials, ranked by the learned potential PET-MAD, proposed its forms, at the crystal's own composition. r²SCAN relaxed the best in a periodic bicrystal, whose boundaries are about 13 Å apart, and this is the lowest that ended soundly, or the simplest that ties with it. It was then set between two perfect crystals at r²SCAN's lattice, which were held at the offset of that bicrystal's grains, and r²SCAN relaxed the 20 Å between them again, in a slab with about 7 Å or more of each. At 0.99 guests per nm², a learned potential proposed the guest's sites, r²SCAN relaxed 10 of them, and the lowest sound one was taken. Each denser cell starts from that site in a smaller repeat, with no new search, so it needn't be the lowest form at its coverage, and whether it would form wasn't calculated. Every cell was relaxed as a bicrystal with guests at one of its two boundaries, whose grains could part and slide, and then between perfect crystals as the clean one was. The guests are an ordered array, and not a random one. The dilute guest had no moment over 0.1 μB, so no cell has spin.", "tests": "On 15 ordered grain boundaries in 11 conductors, 25 Å of each crystal in the slab changed the resistance by at most 0.5%. Relaxing a region about 10 Å thicker around each of those boundaries changed its resistance by at most 2%. As a second code, SIESTA with TBtrans repeated 200 of our smaller ordered boundaries in PBEsol, on the same structures and by the same formula. Of those, 95 had a guest, and 183 were drawn at random. It gave no result on 2 more. Our DFT code's whole resistance differed from SIESTA's by a median 1.3%, and by at most 20%. In seven null tests, in which the guest was the host's own atom in a shaken supercell, the resistance came within 1.5% of the clean boundary's, and our margin for a real change is twice that. Without the refined run, what the guests add in the main method moved by a median 0.2% of the clean boundary's resistance, and by at most 3%, in 51 cells of 19 cases. A null test at copper's coherent twin was then 3.6% off, so without that run the margin is 7% at a boundary that reflects under a tenth.", "lab_check": "We found no usable measurement of what a known amount of an impurity adds to a boundary's resistance. On elemental metals' clean boundaries this method missed its lab check, as in earlier studies, since real polycrystals resisted up to several times as much.", "doubts": ["Some of these results are doubtful; see the notes after them."], "the_dilute_site": {"about": "In r²SCAN, PBEsol and RPBE, on r²SCAN's structures, scaled to each method's lattice, at a fixed length and at 0 K. A negative energy favours the boundary over the guest's lowest such site in the bulk. In 20 tests, twice the area moved such an energy by about 0.04 eV on average (3 to 6% of the mean size), and by 0.2 eV at most. The lab check above isn't of these energies.", "sort": "in place of Si", "distance_from_the_boundary's_plane_A": 0.08, "segregation_energy_eV": {"r²SCAN": -0.46, "PBEsol": -0.29, "RPBE": -0.42}}, "by_coverage": [{"guests_per_nm2": 0.99, "guests'_spacing_along_their_rows_and_between_those_A": [10.1, 10.0], "doubts": ["Some of these results are doubtful; see the notes after them."], "results": {"r²SCAN": {"specific_resistance_fOhm_m2": 2.18, "conductance_per_fOhm_m2": 0.2642, "perfect_crystal's_ballistic_conductance_per_fOhm_m2": 0.624, "percent_of_channels_reflected": 57.7, "program's_estimate_of_the_k_sum's_error_in_the_conductance_percent": 0.8}, "PBEsol": {"specific_resistance_fOhm_m2": 2.05, "conductance_per_fOhm_m2": 0.2757, "perfect_crystal's_ballistic_conductance_per_fOhm_m2": 0.632, "percent_of_channels_reflected": 56.4, "program's_estimate_of_the_k_sum's_error_in_the_conductance_percent": 0.8}, "LAK": {"specific_resistance_fOhm_m2": 2.33, "conductance_per_fOhm_m2": 0.2532, "perfect_crystal's_ballistic_conductance_per_fOhm_m2": 0.618, "percent_of_channels_reflected": 59.0, "program's_estimate_of_the_k_sum's_error_in_the_conductance_percent": 0.8}}, "clean_boundary's_specific_resistance_fOhm_m2": {"r²SCAN": 1.67, "PBEsol": 1.61, "LAK": 1.75}, "added_resistance_fOhm_m2": {"r²SCAN": 0.51, "PBEsol": 0.44, "LAK": 0.58}, "added_as_percent_of_the_clean": {"r²SCAN": 30, "PBEsol": 27, "LAK": 33}, "agreement": "All 3 methods with a value have it raise the resistance, by 27% to 33%.", "in_r²SCAN": {"guest's_neighbours_within_1.25_times_its_shortest_bonds_A": {"Ni": [1.99, 2.05, 2.06, 2.13, 2.4], "Si": [2.02, 2.06]}, "widening_over_the_clean_boundary_A": 0.0, "grains'_slide_from_the_start_A": 0.05, "largest_change_in_a_distance_under_3.5_A_from_the_start_A": 0.02, "guest's_Bader_charge_e": -1.53}, "notes_on_the_results": {"doubts": ["In r²SCAN and PBEsol and LAK this cell or the clean one lacks the second, refined self-consistent run, so their difference is less sure."]}}, {"guests_per_nm2": 1.98, "guests'_spacing_along_their_rows_and_between_those_A": [6.7, 7.6], "doubts": ["Some of these results are doubtful; see the notes after them."], "results": {"r²SCAN": {"specific_resistance_fOhm_m2": 2.4, "conductance_per_fOhm_m2": 0.25, "perfect_crystal's_ballistic_conductance_per_fOhm_m2": 0.624, "percent_of_channels_reflected": 60.0, "program's_estimate_of_the_k_sum's_error_in_the_conductance_percent": 0.7}, "PBEsol": {"specific_resistance_fOhm_m2": 2.27, "conductance_per_fOhm_m2": 0.2598, "perfect_crystal's_ballistic_conductance_per_fOhm_m2": 0.632, "percent_of_channels_reflected": 58.9, "program's_estimate_of_the_k_sum's_error_in_the_conductance_percent": 0.7}, "LAK": {"specific_resistance_fOhm_m2": 2.54, "conductance_per_fOhm_m2": 0.2408, "perfect_crystal's_ballistic_conductance_per_fOhm_m2": 0.619, "percent_of_channels_reflected": 61.1, "program's_estimate_of_the_k_sum's_error_in_the_conductance_percent": 0.8}}, "clean_boundary's_specific_resistance_fOhm_m2": {"r²SCAN": 1.67, "PBEsol": 1.61, "LAK": 1.75}, "added_resistance_fOhm_m2": {"r²SCAN": 0.72, "PBEsol": 0.66, "LAK": 0.78}, "added_as_percent_of_the_clean": {"r²SCAN": 43, "PBEsol": 41, "LAK": 45}, "agreement": "All 3 methods with a value have it raise the resistance, by 41% to 45%.", "in_r²SCAN": {"guest's_neighbours_within_1.25_times_its_shortest_bonds_A": {"Si": [1.98, 2.01], "Ni": [2.04, 2.06, 2.13, 2.14, 2.4]}, "widening_over_the_clean_boundary_A": 0.0, "grains'_slide_from_the_start_A": 0.19, "largest_change_in_a_distance_under_3.5_A_from_the_start_A": 0.23, "guest's_Bader_charge_e": -1.64}, "notes_on_the_results": {"doubts": ["In r²SCAN and PBEsol and LAK this cell or the clean one lacks the second, refined self-consistent run, so their difference is less sure."]}}], "the_boundary": {"about": "In r²SCAN, for the clean boundary in the periodic bicrystal. A bond joins unlike atoms within 2.94 Å. An atom is disturbed if its neighbours lie, as a root mean square, over a tenth of the shortest bond from their places in either grain.", "lattice_constants_A": [5.111, 3.345, 5.569], "energy_J_m2": 0.573, "excess_volume_A3_per_A2": 0.15, "repeat's_area_A2": 50.6, "the_boundary's_plane_is": "a glide plane", "disturbed_atoms_per_nm2": 39.6, "net_bonds_missing_per_nm2": 7.9, "shortest_distances_A": {"bicrystal": {"Ni–Ni": 2.54, "Ni–Si": 2.23, "Si–Si": 2.62}, "bulk": {"Ni–Ni": 2.64, "Ni–Si": 2.26, "Si–Si": 2.65}}}, "structure_at_1.98_guests_per_nm2": {"guest's_place_among_the_atoms_between_counted_from_0": 41, "repeat_in_the_plane_A": [[6.6893, 0.0, 0.0], [0.0, 7.5588, 0.0]], "lower_crystal": {"fills_the_heights_below_A": 3.571, "vectors_A": [[3.3447, 0.0, 0.0], [0.0, 7.5588, 0.0], [0.0, -3.4559, 3.7655]], "atoms_A": [["Ni", 5.856, 4.367, 5.521], ["Ni", 7.528, 0.64, 5.463], ["Ni", 7.528, -0.586, 7.806], ["Ni", 5.856, 3.14, 7.864], ["Si", 5.856, 1.291, 3.885], ["Si", 7.528, 2.85, 6.304], ["Si", 7.528, 2.49, 9.442], ["Si", 5.856, 0.93, 7.023]]}, "atoms_between_A": [["Si", 5.857, 1.291, 3.891], ["Si", 2.509, 1.292, 3.884], ["Ni", 0.839, 2.867, 4.048], ["Ni", 4.183, 2.866, 4.05], ["Ni", 5.859, 6.598, 4.099], ["Ni", 2.508, 6.598, 4.095], ["Ni", 0.846, 0.643, 5.473], ["Ni", 4.175, 0.645, 5.465], ["Ni", 5.86, 4.362, 5.519], ["Ni", 2.506, 4.36, 5.515], ["Si", 0.84, 5.949, 5.686], ["Si", 4.181, 5.937, 5.654], ["Si", 0.845, 2.857, 6.324], ["Si", 4.176, 2.857, 6.32], ["Si", 5.86, 0.927, 7.021], ["Si", 2.505, 0.941, 7.05], ["Si", 5.853, 5.398, 7.647], ["Si", 2.507, 5.382, 7.64], ["Ni", 4.171, 6.967, 7.75], ["Ni", 0.846, 6.97, 7.822], ["Ni", 5.85, 3.141, 7.87], ["Ni", 2.516, 3.125, 7.9], ["Ni", 4.172, 4.744, 9.201], ["Ni", 0.835, 4.813, 9.208], ["Ni", 5.878, 0.925, 9.241], ["Ni", 2.505, 0.923, 9.316], ["Si", 0.809, 2.495, 9.478], ["Si", 4.241, 2.467, 9.562], ["Si", 4.218, 6.976, 9.956], ["Si", 0.778, 7.052, 10.182], ["Si", 5.852, 5.037, 10.766], ["Si", 2.498, 5.046, 10.772], ["Ni", 0.854, 3.588, 11.415], ["Si", 2.498, 2.032, 11.454], ["Ni", 4.18, 3.631, 11.523], ["Ni", 2.715, 7.227, 11.634], ["Ni", 5.595, 7.19, 11.695], ["Si", 0.82, 6.844, 12.951], ["Ni", 6.139, 4.837, 13.008], ["Ni", 2.203, 4.973, 13.042], ["Si", 4.21, 5.983, 13.17], ["C", 4.334, 0.4, 13.248], ["Si", 4.296, 2.405, 13.384], ["Si", 0.903, 3.008, 13.594], ["Ni", 2.346, 1.086, 13.615], ["Ni", 6.207, 1.091, 13.684], ["Ni", 2.72, 3.248, 15.003], ["Ni", 5.78, 3.238, 15.03], ["Ni", 4.23, 7.16, 15.147], ["Si", 5.925, 5.559, 15.183], ["Ni", 0.927, 7.127, 15.214], ["Si", 2.587, 5.542, 15.24], ["Si", 2.556, 1.104, 15.915], ["Si", 5.942, 1.076, 15.919], ["Si", 0.908, 3.021, 16.517], ["Si", 4.246, 2.973, 16.639], ["Si", 4.252, 6.081, 17.182], ["Si", 0.909, 6.082, 17.209], ["Ni", 5.931, 4.51, 17.352], ["Ni", 2.574, 4.503, 17.369], ["Ni", 4.249, 0.786, 17.469], ["Ni", 0.905, 0.81, 17.479], ["Ni", 5.922, 6.731, 18.788], ["Ni", 2.58, 6.731, 18.794], ["Ni", 0.906, 3.014, 18.835], ["Ni", 4.25, 3.013, 18.874], ["Si", 2.578, 1.432, 19.021], ["Si", 5.922, 1.434, 19.02], ["Si", 5.926, 4.525, 19.619], ["Si", 2.574, 4.526, 19.63], ["Si", 4.252, 6.449, 20.352], ["Si", 0.904, 6.449, 20.35], ["Si", 4.251, 1.982, 20.994], ["Si", 0.905, 1.99, 20.983], ["Ni", 2.576, 0.405, 21.142], ["Ni", 5.925, 0.405, 21.141], ["Ni", 4.252, 4.239, 21.192], ["Ni", 0.903, 4.24, 21.194], ["Ni", 2.577, 2.636, 22.562], ["Ni", 5.923, 2.637, 22.563], ["Ni", 4.25, 6.467, 22.617], ["Ni", 0.905, 6.467, 22.617], ["Si", 2.579, 4.889, 22.777], ["Si", 5.921, 4.889, 22.778]], "upper_crystal": {"fills_the_heights_above_A": 23.092, "vectors_A": [[-3.3447, 0.0, 0.0], [0.0, -7.5588, 0.0], [0.0, 3.4559, 3.7655]], "atoms_A": [["Ni", 4.25, 3.013, 18.857], ["Ni", 2.577, 6.739, 18.799], ["Ni", 2.577, 7.966, 21.142], ["Ni", 4.25, 4.24, 21.2], ["Si", 4.25, 6.089, 17.222], ["Si", 2.577, 4.53, 19.64], ["Si", 2.577, 4.89, 22.778], ["Si", 4.25, 6.45, 20.359]]}}, "notes_on_the_results": {"doubts": ["Few or none of the search's random starts led straight to this form, so a lower one may well exist."]}, "run_times": ["r²SCAN relaxation between two leads, in our DFT code (148 atoms): 13 s on one H200.", "r²SCAN relaxation of a bicrystal and its third vector, in our DFT code, 4 runs (112 to 224 atoms): 32 to 291 s each on 32 vCPUs (AMD EPYC, Intel Xeon).", "r²SCAN relaxation between two leads, in our DFT code, 2 runs (148 to 296 atoms): 244 to 1,191 s each on 32 vCPUs (AMD EPYC 9755, Intel Xeon).", "r²SCAN transmission in our DFT code (424 atoms): 614 s on one H100.", "PBEsol transmission in our DFT code (424 atoms): 508 s on one H100.", "LAK transmission in our DFT code (424 atoms): 1,182 s on one H100.", "r²SCAN transmission in our DFT code, 2 runs (212 atoms): 3,014 to 6,798 s each on 32 vCPUs (Intel Xeon).", "PBEsol transmission in our DFT code, 2 runs (212 atoms): 1,972 to 2,608 s each on 32 vCPUs (AMD EPYC, Intel Xeon).", "LAK transmission in our DFT code, 2 runs (212 atoms): 4,368 to 6,963 s each on 32 vCPUs (AMD EPYC 9755, Intel Xeon)."]}